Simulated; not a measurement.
{"formula": "ScSb3Te6", "space_group": "R-3m", "property": "relaxed structure and formation energy", "method": {"name": "r²SCAN+rVV10", "program": "dft", "known_error": "On layered crystals in our tests, it missed measured formation enthalpies by 0.08 eV per atom and volumes by 1.9% on average. Its competing phases and elements may have used one too. Put on one zero, their energies agreed within 0.13 meV per atom in nine of ten, but about one magnetic run in fifty ended in another state."}, "notes": ["A learned potential took the relaxation's first steps, and DFT finished it. No distortion of lower symmetry was looked for, except any that an order of spins or orbitals brings, so the crystal may be unstable against one.", "The values with spin–orbit coupling rest on a further run, with no atom moved. All the others leave it out.", "The hull is built from a list of measured and predicted phases of these elements, in the same method. Most of those were relaxed by a learned potential and then loosely by DFT, which in a few left the potential's cell as it was.", "In our tests the cohesive energies of 22 transition metals missed by 0.4 eV per atom on average, and a compound carries its elements' errors in proportion.", "A label such as Te1 counts that element's sites, in the structure's order.", "The formation energy is relative to hcp Sc (ferromagnetic in r²SCAN+rVV10, unlike the real metal; the moments lower that metal by about 40 meV per Sc atom), rhombohedral Sb and trigonal Te.", "Our list of phases has no other structure of this formula, so none was compared.", "Without spin–orbit coupling, a narrow gap in r²SCAN+rVV10 of a compound of Sb, Te, Hg or Tl can be too wide as well as too narrow."], "caution": "Some of these results are doubtful; see the notes after them.", "values": {"formation_energy_eV_per_atom": -0.449, "energy_above_hull_meV_per_atom": 8, "cohesive_energy_eV_per_atom": 3.21, "band_gap_eV": 0.7, "gap_is_direct": false, "least_direct_gap_eV": 0.8, "density_g_per_cm3": 6.03, "volume_Å3_per_atom": 32.38, "magnetic_order": "none", "formation_energy_with_spin_orbit_eV_per_atom": -0.439, "band_gap_with_spin_orbit_eV": 0.62, "least_direct_gap_with_spin_orbit_eV": 0.69, "dimensions_of_bonding": 2, "is_polar": false, "nearest_neighbours_Å": {"Sc–Te": 2.93, "Sb–Te": 2.94}, "neighbours": {"Sc": "6 Te (3 at 2.93 and 3 at 3.01 Å) [ScTe₆ octahedron]", "Sb": "6 Te at 2.94 to 3.19 Å [SbTe₆ octahedron, angles 83 to 99°]", "Te1": "6 Sb at 3.18 Å", "Te2": "3 Sb at 2.99 Å", "Te3": "2 Sc at 3.01 Å and 4 Sb at 3.19 Å", "Te4": "1 Sc at 2.93 Å and 2 Sb at 2.94 Å"}, "lowest_mixture_of_other_formulas": [{"formula": "Sb2Te3", "space_group": "R-3m", "share_of_atoms": 0.75, "formation_energy_eV_per_atom": -0.128, "structure_is_from": "the Materials Project"}, {"formula": "Sc2Te3", "space_group": "Fddd", "share_of_atoms": 0.25, "formation_energy_eV_per_atom": -1.442, "structure_is_from": "the Materials Project"}], "energy_above_that_mixture_meV_per_atom": 8}, "structure": {"cell": {"a": 8.486, "c": 31.159}, "sites": [["Sc", "6c", 0, 0, 0.3897], ["Sb", "18h", 0.166, 0.834, 0.9348], ["Te", "3a", 0, 0, 0], ["Te", "6c", 0, 0, 0.2133], ["Te", "9e", 0.5, 0, 0], ["Te", "18h", 0.1575, 0.8425, 0.5524]], "relaxed_in": "r²SCAN+rVV10", "before_relaxation": {"source": "an ordered model of a disordered alloy, made by putting other elements into a structure from the Materials Project or the Crystallography Open Database and relaxing it with the learned potential PET-OMat", "space_group": "R-3m", "cell": {"a": 8.601, "c": 32.977}, "sites": [["Sc", "6c", 0, 0, 0.3855], ["Sb", "18h", 0.1646, 0.8354, 0.9382], ["Te", "3a", 0, 0, 0], ["Te", "6c", 0, 0, 0.2211], ["Te", "9e", 0.5, 0, 0], ["Te", "18h", 0.1563, 0.8437, 0.5591]]}}, "notes_on_the_results": {"notes": ["With a gap as narrow as this crystal's, r²SCAN+rVV10 can put the wrong valley lowest, as it does in Ge.", "Through its 6 Te, Sc shares edges with 9 Sb, and corners with 3 Sc (Sc–Te–Sc 180°). Through its 6 Te, Sb shares edges with 3 Sc and 6 Sb, and corners with 3 Sb (Sb–Te–Sb 180°).", "The strongest bonds, judged by their lengths, form layers, and the shortest contact between those is Te–Te at 4.00 Å.", "No moments survive from a start with parallel spins.", "The band gap is indirect, from the zone-boundary point k = (0, 0.5, 1) to Γ. The least direct gap lies at Γ. Here k is in the reciprocal axes of the conventional cell."]}, "run_times": {"relaxation_and_ground_state": ["The learned potential PET-MAD, first guess at the structure, which DFT may not use (20 atoms): 10 s on 4 vCPUs (Intel Xeon).", "r²SCAN+rVV10 single point, 2 runs (20 atoms): 12 s (25 k-points) and 20 s (16 k-points, spin-polarised) on 4 vCPUs.", "r²SCAN+rVV10 single point (20 atoms, 128 k-points): 9 s on 16 vCPUs (Intel Xeon 6975P-C).", "r²SCAN+rVV10 relaxation (20 atoms, 36 k-points, 7 steps): 43 s on 4 vCPUs (Intel Xeon 6975P-C).", "r²SCAN+rVV10 relaxation (20 atoms, 108 k-points, 2 steps): 3 s on one H100 GPU.", "r²SCAN+rVV10 single point with band energies, 2 runs (20 atoms, 49 k-points): 14 s (bands at 19 k-points) and 17 s (bands at 39 k-points) on 16 vCPUs (AMD EPYC).", "r²SCAN+rVV10+SOC single point with band energies (20 atoms, 25 k-points, bands at 8 k-points): 23 s on 16 vCPUs (AMD EPYC).", "Together these used 22 vCPU-minutes and 3 s of an H100."]}}